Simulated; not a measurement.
{"formula": "Cu2CdSnS4", "space_group": "I-42m", "property": "point defect", "of": {"defect": "In on Cd's site"}, "method": {"name": "r²SCAN supercell at one k-point, searched from several starting structures in PBEsol, corrected for its size, and set against HSE06's band edges, with the energies of the states that are stable or nearly so from a larger supercell of 128 atoms", "program": "VASP 6.6.1, with our DFT code for the band edges and the permittivity, and pydefect 0.10.1 for the correction", "known_error": "Twenty donors' levels were 0.15 eV from measured ones on average, but the seven deeper than 0.1 eV were 0.4 off and the worst 1.4; formation energies were 0.5 eV off for Schottky and Frenkel pairs, nearly all in halides, and a like calculation of neutral oxygen vacancies was 0.8 eV off; those tests had no larger supercell."}, "notes": ["Charges from +1 to −1 were calculated, in a supercell of 48 atoms whose images lie 10.4 Å apart. There, at one mean-value k-point, away from Γ, VASP relaxed nine defect structures with PBEsol, and then, with r²SCAN, the best at each charge that the defect held. A relaxation stops, often at its first step in the second functional, once it is predicted to gain under 4 meV more in the first or 8 meV in the second, and that gain is counted. One that runs out of steps may have up to 50 meV left. The size correction (after Kumagai and Oba) uses a static permittivity of 11.6 to 11.7 by axis, from our DFT code's perturbation theory with r²SCAN. That functional gives this crystal a direct gap of only 0.29 eV, so the permittivity is a rough one, from a coarse k-mesh that avoids the points of high symmetry.", "Only the nearest neighbours are listed, so longer bonds may be left out.", "The remaining notes are on the crystal's structure and ground state.", "r²SCAN puts Cu's and Ag's filled d levels too high, so such a compound's gap is typically 0.6 to 1.1 eV too narrow, and can close."], "caution": "Some of these results are doubtful; see the notes after them.", "structure": {"cell": {"a": 5.582, "c": 10.882}, "sites": [["Cu", "4d", 0, 0.5, 0.25], ["Cd", "2a", 0, 0, 0], ["Sn", "2b", 0, 0, 0.5], ["S", "8i", 0.2416, 0.2416, 0.3603]], "relaxed_in": "r²SCAN", "starting_structure": "a calculated one from the Materials Project"}, "values": {"host_band_gap_eV": 1.06, "stable_charges": [1, 0], "transition_levels": [{"charges": "+1/0", "above_valence_band_eV": 1.05, "below_conduction_band_eV": 0.01, "kind": "shallow donor"}], "formation_energy_with_fermi_level_at_valence_band_top_eV": {"+1": -0.35, "0": 0.71}, "formation_energy_with_fermi_level_in_mid_gap_eV": 0.19, "growth_for_these_energies": {"favours_the_defect": "most", "chemical_potentials_from_elements_at_0_K_eV": {"In": -1.22, "Cd": -1.11}, "in_equilibrium_with": ["the phases into which the crystal would decompose, in its place", "solid SnS from the Materials Project", "solid Cu₃SnS₄ from Alexandria", "solid CuInS₂ from the Materials Project"]}}, "ground_state": {"method": "r²SCAN", "program": "our DFT code", "energy_above_hull_meV_per_atom": 6, "magnetic_order": "none"}, "notes_on_the_results": {"notes": ["Aligned by the mean electrostatic potential, HSE06's valence-band top lies 0.64 eV below r²SCAN's, and its conduction-band bottom 0.13 eV above r²SCAN's, whose gap is 0.30 eV with the supercell's settings. These values leave out spin–orbit coupling, which narrows the ground state's gap by 0.03 eV. Unless it is said below, a deep level stays put while those edges move, so its depth changes by that edge's shift.", "With r²SCAN, VASP also relaxed the states that are stable or nearly so in a larger supercell, of 128 atoms whose images lie 15.6 Å apart, and corrected them likewise. That changed their energies by 0.00 eV at +1. The results include those changes, while the structures and any other state's energy are the first cell's. Counting from the valence-band top, the first cell alone gave (+1/0) shallow, about 0.012 eV from the conduction-band bottom by a hydrogen-like model.", "The level (+1/0) is shallow: no deeper state of its electron was found by a search that began in PBEsol, and a hydrogen-like model with a calculated band mass of 0.12 free-electron masses binds it by roughly 0.012 eV.", "At a charge of +1, it has 4 S at 2.51 Å, where Cd had 4 S at 2.54 Å.", "These energies put the crystal 6 meV per atom above its competing phases of other formulas, which is within the functional's error, so it is taken as level with them, which narrows the chemical potentials' range or fixes them.", "At a charge of −1 the extra electrons spread widely from each of the search's usual starting structures that settled in PBEsol, whose conduction band lies too low. So four distorted starting structures were relaxed again at a k-point where that band lies 0.29 eV higher. The lowest structure that kept those electrons localised was relaxed in r²SCAN at the usual k-point, and kept them there too.", "With the Fermi level at the valence-band top, the formation energy is 2.72 eV at a charge of −1. By these runs that charge is never stable, and in a larger cell the defect may not keep it.", "With the Fermi level less than 0.35 eV above the valence-band top its energy is below zero, so it would form until it had pushed the Fermi level back."]}, "run_times": {"this_property": ["Our DFT code, HSE06 single point with band energies (8 atoms, 5×5×5 k-mesh, bands at 2 k-points): 56 s on 16 vCPUs (AMD EPYC).", "Our DFT code, r²SCAN single point with band energies (8 atoms, 147 k-points, bands at 4 k-points): 10 s on 4 vCPUs (AMD EPYC).", "Our DFT code, r²SCAN DFPT permittivity and Born charges with their ground state (8 atoms, 75 k-points): 9.0 min on 4 vCPUs (AMD EPYC).", "Our DFT code, r²SCAN DFPT Γ-point phonons with their ground state (8 atoms, 75 k-points): 8.0 min on 16 vCPUs (AMD EPYC).", "pydefect, finite-size charge corrections, 10 runs: 2 to 3 s each on 4 vCPUs, summing to 23 s.", "Its runs, timed or not, include those on the perfect crystal, and any on an element, but not those behind its hull of competing phases."]}}